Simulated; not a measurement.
{"formula": "USbTe", "space_group": "P4/nmm", "property": "magnetic ground state among collinear orders", "method": {"name": "r²SCAN+rVV10", "program": "dft", "known_error": "On compounds of Ce, Yb and the actinides in our tests, it told rightly whether a magnet has a net moment or is an antiferromagnet in 29 of 41, and gave moments to 30 of 43 that have no magnetic order."}, "notes": ["The moments are spins alone, and a site's is that within a sphere whose radius is about 0.4 of its atom's shortest bond.", "The values with spin–orbit coupling rest on a further run, with no atom moved and the spins started along c. All the others leave it out.", "The polarisation is averaged over about 0.1 eV.", "A partly filled 5f shell has several states in r²SCAN, and a calculation can end in one that is up to 0.1 eV per atom above the lowest, with another gap and another ranking of the magnetic orders. In our tests, r²SCAN's volumes for metals with moments on uranium ran from 4% too small to 7% too large.", "The moments on uranium are the spins alone, without the orbital moment, which opposes the spin and is usually as large or larger. The real moments on uranium, and their order, may be quite different, and in many such metals they vanish.", "DFT can miss strong correlation in the 5f bands of uranium, so the real states at the Fermi level may be quite different.", "r²SCAN+rVV10 can give a metal moments that are too large, or that the real one lacks, and can choose the wrong order."], "caution": "Some of these results are doubtful; see the notes after them.", "structure": {"origin_choice": 2, "cell": {"a": 4.32, "c": 9.262}, "sites": [["U", "2c", 0.25, 0.25, 0.27], ["Sb", "2a", 0.75, 0.25, 0], ["Te", "2c", 0.25, 0.25, 0.6273]], "relaxed_in": "r²SCAN+rVV10", "starting_structure": "a measured one from the Crystallography Open Database"}, "values": {"magnetic_order": "ferromagnetic", "kind_of_order_is_decided_in_this_method": false, "net_moment_μB_per_formula_unit": 2.72, "magnetisation_T": 0.37, "site_moments_μB": {"U": 2.6, "Sb": -0.05, "Te": -0.07}, "spin_polarisation_at_fermi_level_percent": 76, "with_spin_orbit": {"sizes_of_spin_moments_μB": {"U": 2.44}, "net_spin_moment_μB_per_formula_unit": 2.58}, "without_it_on_the_same_k_points": {"sizes_of_spin_moments_μB": {"U": 2.59}, "net_spin_moment_μB_per_formula_unit": 2.71}, "list_of_orders": [{"order": "parallel spins", "energy_meV_per_magnetic_atom": 0}, {"order": "spins opposed in none of the U–U pairs at 4.32 Å, all at 5.24 Å, none at 5.89 Å and none at 6.11 Å", "energy_meV_per_magnetic_atom": 3.5}, {"order": "spins opposed in 1/4 of the U–U pairs at 4.32 Å, 1/4 at 5.24 Å, 1/4 at 5.89 Å and half at 6.11 Å", "energy_meV_per_magnetic_atom": 15.4}, {"order": "spins opposed in half of the U–U pairs at 4.32 Å, half at 5.24 Å, half at 5.89 Å and all at 6.11 Å", "energy_meV_per_magnetic_atom": 17.2}]}, "measured": ["The measured magnetic order is ferromagnetic, at 2 K, by magnetisation and specific heat, on a single crystal (Siddiquee et al., Nature Communications, 2023).", "The measured net moment is 1.93 μB per formula unit, along c, at 2 K, by magnetisation, on a single crystal (Siddiquee et al., Nature Communications, 2023). In U the orbital moment opposes the spin and is often the larger, so the measured moment can't be compared with a calculated spin, and any nearness of the two is chance.", "A real order can be non-collinear, or repeat over a longer distance than any of the few arrangements that are calculated.", "A measured moment includes the orbital part, which a calculation without spin–orbit coupling leaves out.", "Measured: ordered moment 1.93 μB (tetragonal P4/nmm, single crystal, for U, magnetization).", "Measured: saturation moment per atom 0.6433 μB (2 K, vibrating-sample magnetometry).", "Measured: saturation moment per atom 0.64 μB (5 K, spontaneous moment from easy-axis magnetisation)."], "ground_state": {"method": "r²SCAN+rVV10", "program": "dft", "energy_above_hull_meV_per_atom": 0}, "notes_on_the_results": {"notes": ["By their coarse meshes of k-points, the list's energies can be several meV off.", "Only estimates put some other structures of this formula higher, so one may still be lower. They rest partly on a stored DFT result in the DFT code's r²SCAN, shifted by a fit to the scale of the DFT code's r²SCAN+rVV10, and partly on a structure that a learned potential relaxed, and DFT didn't.", "The magnetic order is undecided, since the lowest states are too close to rank with confidence. One of them has opposed spins and no net moment, and the values are for another. The pairs that Te bridges at over 140° are U–Te–U at 6.11 Å (145°).", "This is the lowest state found from eight collinear starts. The list's distances and energies, per U, are from rougher runs with fewer k-points, on the structure relaxed from parallel spins. With the two compared states relaxed and with the full k-points, the best other state lies 1.7 meV per U higher. The list leaves out further states, from +24 up."]}}